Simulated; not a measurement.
{"formula": "BaAl2TeO6", "space_group": "C2/c", "property": "lattice thermal conductivity", "of": {"temperature_K": 600}, "method": {"name": "the phonons' Boltzmann equation with three-phonon, four-phonon and isotope scattering, and wave-like tunnelling between branches, on forces from r²SCAN", "program": "The DFT code, phono3py 4.13 and FourPhonon 1.3, with our own scripts for the force constants", "known_error": "In our test of r²SCAN near 300 K on 7 crystals with such strongly damped phonons, it was typically a factor of 1.4 from the measured value, and mostly too low."}, "notes": ["The crystal is taken as perfectly ordered, and any mixing of its elements on one kind of site, as in a solid solution, would usually lower the conductivity, and greatly if their masses differ widely.", "The conductivity is a mean over directions, for the perfect lattice as it is at 0 K, whether or not that survives to this temperature.", "The force constants were fitted to the forces in 70 randomly displaced supercells, with Born charges found by perturbation theory with r²SCAN.", "The strongest bonds set the cubic forces' share, which says little of a loosely held atom.", "The carriers' medians are weighted by the heat that each mode carries, and that of the free path needn't be the product of the other two. These medians follow whichever modes still carry the heat, so more scattering can raise them.", "Branches are counted from the lowest at each wavevector.", "The phonons' mesh has 350 wavevectors, and a listed mode's share of the heat is that of all its equivalent wavevectors together. The modes nearest Γ also stand for the longer waves that the mesh misses, so their shares, and those of the lowest frequencies, depend on the mesh. The four-phonon rates are sampled at random, so the lifetime and share of a mode that is scattered mostly that way can be far off.", "Tunnelling between branches is in the conductivity, and is left out of the shares of the heat and of the medians.", "Wavevectors q are in the reciprocal axes of the conventional cell.", "The values leave out spin–orbit coupling.", "The remaining notes are on the crystal's structure and ground state.", "The gap in r²SCAN is typically 20 to 30% too narrow, by our tests."], "caution": "Some of these results are doubtful; see the notes after them.", "values": {"conductivity_W_per_m_K": 2.1, "conductivity_by_axis_W_per_m_K": {"a": 2.1, "b": 1.7, "c": 2.4}, "principal_conductivities_W_per_m_K": [1.7, 2.0, 2.5], "isotopically_pure_conductivity_W_per_m_K": 2.1, "conductivity_in_100_nm_grains_W_per_m_K": 1.8, "conductivity_by_axis_within_one_100_nm_grain_W_per_m_K": {"a": 1.8, "b": 1.4, "c": 2.2}, "frequency_below_which_heat_is_carried_in_100_nm_grains_cm-1": {"50%": 63, "90%": 345}, "percent_of_heat_by_the_lowest_three_branches_in_100_nm_grains": 53, "lattice_thermal_diffusivity_mm2_per_s": 0.81, "isochoric_heat_capacity_MJ_per_m3_K": 2.53, "heat_carriers": {"median_free_path_nm": 7.5, "median_speed_km_per_s": 2.7, "median_lifetime_ps": 3.1, "percent_of_heat_capacity_that_carries_half_the_heat": 1.1}, "frequency_below_which_heat_is_carried_cm-1": {"50%": 55, "90%": 323}, "percent_of_heat_by_frequency_cm-1": {"0 to 50": 45, "50 to 100": 28, "100 to 150": 3, "150 to 200": 5, "200 to 250": 4, "250 to 300": 4, "300 to 350": 3, "350 to 400": 2, "400 to 450": 1, "over 450": 5}, "percent_of_heat_by_branch": {"1": 26, "2": 23, "3": 11, "4": 4, "5": 5, "6": 4, "7 to 60": 27}, "modes_that_carry_the_most_heat": [{"branch": 2, "at": "q = (1/5, 0, 0)", "equivalent_wavevectors": 2, "frequency_cm-1": 24, "speed_km_per_s": 3.6, "lifetime_ps": 23, "percent_of_heat": 2.5}, {"branch": 2, "at": "q = (0, 1/5, 0)", "equivalent_wavevectors": 2, "frequency_cm-1": 24, "speed_km_per_s": 3.6, "lifetime_ps": 21, "percent_of_heat": 2.3}, {"branch": 2, "at": "q = (1/5, 1/5, 0)", "equivalent_wavevectors": 4, "frequency_cm-1": 32, "speed_km_per_s": 3.3, "lifetime_ps": 14, "percent_of_heat": 2.3}, {"branch": 3, "at": "q = (1/5, 0, 0)", "equivalent_wavevectors": 2, "frequency_cm-1": 34, "speed_km_per_s": 5.2, "lifetime_ps": 9.5, "percent_of_heat": 2.1}, {"branch": 1, "at": "q = (1/5, 0, 0)", "equivalent_wavevectors": 2, "frequency_cm-1": 20, "speed_km_per_s": 3.0, "lifetime_ps": 27, "percent_of_heat": 2.1}, {"branch": 2, "at": "q = (0, 1/5, 1/7)", "equivalent_wavevectors": 4, "frequency_cm-1": 37, "speed_km_per_s": 3.4, "lifetime_ps": 10, "percent_of_heat": 2.0}, {"branch": 3, "at": "q = (0, 1/5, 0)", "equivalent_wavevectors": 2, "frequency_cm-1": 27, "speed_km_per_s": 3.9, "lifetime_ps": 14, "percent_of_heat": 1.9}, {"branch": 1, "at": "q = (0, 1/5, 0)", "equivalent_wavevectors": 2, "frequency_cm-1": 19, "speed_km_per_s": 2.8, "lifetime_ps": 25, "percent_of_heat": 1.7}], "heat_capacity_weighted_anharmonic_linewidth_percent_of_frequency": 4.4, "cubic_forces_at_classical_thermal_displacements_percent_of_harmonic": 22, "four_phonon_percent_of_heat_carrying_phonons_scattering": 21, "tunnelling_percent_of_conductivity": 26}, "structure": {"cell": {"a": 10.567, "b": 10.021, "c": 5.891, "beta": 106.76}, "sites": [["Ba", "4e", 0, 0.1487, 0.25], ["Al", "8f", 0.2286, 0.0913, 0.809], ["Te", "4e", 0, 0.6423, 0.25], ["O", "8f", 0.1098, 0.3489, 0.1002], ["O", "8f", 0.1168, 0.2276, 0.6886], ["O", "8f", 0.1898, 0.0115, 0.0504]], "relaxed_in": "r²SCAN", "starting_structure": "a calculated one from the Alexandria database"}, "ground_state": {"method": "r²SCAN", "program": "dft", "energy_above_hull_meV_per_atom": 96, "magnetic_order": "none"}, "notes_on_the_results": {"notes": ["The direction of the lowest principal value lies along b.", "The conductivity would be 24% higher without four-phonon scattering, and unchanged in the relaxation-time approximation.", "Our own correction for the longest sound waves, which phono3py's mesh samples poorly, gives 9% of the conductivity.", "The grains' walls are taken to scatter every phonon. The conductivity in grains includes 0.53 W/(m K) of tunnelling, which was calculated again with the walls' scattering added to the modes' widths. The values by axis within one grain include tunnelling.", "Tunnelling isn't calculated again for the mean values without four-phonon scattering and with one isotope of each element, but is held at 0.53 W/(m K).", "By the fitted force constants, the lowest optical mode at Γ is 42 cm⁻¹, with 52% of its kinetic energy on Ba, 20% on O, 15% on Al and 13% on Te; and the lowest mode of the waves that double the cell, at q = (1/2, 1/2, 0), is 28 cm⁻¹, with 50% of its kinetic energy on Ba, 22% on O, 19% on Te and 10% on Al. Under 40 cm⁻¹ the fit can be off by tens of cm⁻¹, and can hide a weak instability. A mode can be low because its atoms are heavy, so these shares needn't show which atom is held most loosely.", "At 600 K its phonons are strongly damped. Heat then also shifts their frequencies, which is left out, and can change the value by a third or more.", "A separate calculation of its harmonic spectrum, by frozen waves, found no imaginary mode at its own wavevectors."]}, "run_times": {"this_property": ["Drawing of randomly displaced supercells: 2 s on 4 vCPUs (AMD EPYC).", "r²SCAN single point, 68 runs: from 4 s (60 atoms, 6 k-points) to 32 s (100 atoms, 2×2×2 k-mesh) on 16 vCPUs, summing to 13 min.", "r²SCAN single point, 6 runs: from 19 s (60 atoms, 4 k-points) to 28 s (80 atoms, 2 k-points) on 4 vCPUs (Intel Xeon), summing to 2.4 min.", "r²SCAN DFPT permittivity and Born charges with their ground state (20 atoms, 36 k-points, further k-points of its own for the field's response): 12 s on 16 vCPUs (Intel Xeon).", "phono3py and FourPhonon, phonon Boltzmann transport with three-phonon scattering and randomly sampled four-phonon processes, after a fit of force constants to given forces (20 atoms, 350 three-phonon q-points): 5.3 min on 16 vCPUs (Intel Xeon).", "Together these used 5.2 vCPU-hours."]}}